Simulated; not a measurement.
{"formula": "Mo2NiPd6", "space_group": "Fmmm", "property": "magnetic ground state among collinear orders", "method": {"name": "r²SCAN", "program": "dft", "known_error": "On metals of V to Ni other than oxides and halides in our tests, it told rightly whether a magnet has a net moment or is an antiferromagnet in 82 of 96, made strong magnets' net moments 14% too large on average, and gave moments to 13 of 22 that have no magnetic order. Its competing phases and elements may have used any of our builds. Put on one zero, their energies agreed within 0.13 meV per atom in nine of ten, but about one magnetic run in fifty ended in another state."}, "notes": ["The moments are spins alone, and a site's is that within a sphere whose radius is about 0.4 of its atom's shortest bond.", "A label such as Pd2 counts that element's sites, in the structure's order.", "Moments that are too large can reverse the polarisation's sign, as they do in iron.", "In our tests r²SCAN made most magnetic metals' net moments too large, a few by over half. A weak moment can be several times too large, and even a large one may not be real."], "caution": "Some of these results are doubtful; see the notes after them.", "structure": {"cell": {"a": 3.85, "b": 11.579, "c": 11.726}, "sites": [["Mo", "8h", 0, 0.3308, 0], ["Ni", "4a", 0, 0, 0], ["Pd", "8i", 0, 0, 0.3399], ["Pd", "16m", 0, 0.1648, 0.1609]], "relaxed_in": "r²SCAN", "starting_structure": "a calculated one from the Alexandria database"}, "values": {"magnetic_order": "ferromagnetic", "kind_of_order_is_decided_in_this_method": true, "net_moment_μB_per_formula_unit": 1.21, "magnetisation_T": 0.11, "site_moments_μB": {"Mo": 0.17, "Ni": 0.59, "Pd2": 0.06}, "spin_polarisation_at_fermi_level_percent": -21, "list_of_orders": [{"order": "parallel spins", "energy_meV_per_magnetic_atom": 0}, {"order": "spins opposed in none of the Ni–Ni pairs at 3.85 Å, all at 6.10 Å and all at 6.17 Å", "energy_meV_per_magnetic_atom": 3.8}, {"order": "spins opposed in none of the Ni–Ni pairs at 3.85 Å, none at 6.10 Å and all at 6.17 Å", "energy_meV_per_magnetic_atom": 5.3}, {"order": "spins opposed in none of the Ni–Ni pairs at 3.85 Å, half at 6.10 Å and none at 6.17 Å", "energy_meV_per_magnetic_atom": 8.7}, {"order": "spins opposed in all of the Ni–Ni pairs at 3.85 Å, half at 6.10 Å and half at 6.17 Å", "energy_meV_per_magnetic_atom": 13.7}]}, "ground_state": {"method": "r²SCAN", "program": "dft", "energy_above_hull_meV_per_atom": 37}, "notes_on_the_results": {"notes": ["By their coarse meshes of k-points, the list's energies can be several meV off.", "The polarisation is averaged over about 0.1 eV, and is negative since it favours the minority spin.", "This is the lowest state found from seven collinear starts. The list's distances and energies, per Ni, are from rougher runs with fewer k-points, on the structure relaxed from parallel spins. With the two compared states relaxed and with the full k-points, the best other state lies 4.4 meV per Ni higher. The list leaves out further states, from +18.5 up."]}}